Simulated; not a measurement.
{"title": "C₂H₅* → C₂H₅(g), at a surface In atom at the trench's edge on InAs(001)-β2(2×4)", "sort": "desorption of a radical", "process": "epitaxy on InAs from the vapour, or its doping, pretreatment or contamination", "equation": "C₂H₅* → C₂H₅(g)", "surface": "InAs(001)-β2(2×4): two As dimers on top and one in a trench. It is clean but for the reacting site. The site is a threefold atom at the trench's edge and the dimer atom that it bears (In and As), of which the first bears C₂H₅ and the second nothing. The step takes place at the first of those two atoms. In the equation, * marks a group on the surface.", "series": [{"series": "desorption of a radical, as the crystal changes (reaction: C₂H₅* → C₂H₅(g); face: (001)-β2(2×4); cover of the other sites: none; site: a threefold atom at the trench's edge and the dimer atom that it bears; other atom's group: nothing)", "what_changes": "the crystal", "here": "InAs, at a surface In atom at the trench's edge"}, {"series": "desorption of a radical, as the reaction changes (crystal: InAs; face: (001)-β2(2×4); cover of the other sites: none; other atom's group: nothing; at a surface In atom at the trench's edge)", "what_changes": "the reaction", "here": "C₂H₅* → C₂H₅(g)"}, {"series": "desorption of a radical, as the site changes (reaction: C₂H₅* → C₂H₅(g); crystal: InAs; face: (001)-β2(2×4); cover of the other sites: none; other atom's group: nothing)", "what_changes": "the site", "here": "at a surface In atom at the trench's edge"}], "method": {"slab": "The slab has 7 atomic layers, and was built at the bulk's r²SCAN+rVV10 lattice constants. Its lowest two layers are held, as is the underside's ending of H on three dangling bonds in four. The top's reconstruction and cover were chosen, and weren't tested against others. For this record DFT relaxed all but the 56 held atoms of the slab's 131 (In₄₄As₅₆C₂H₂₉), in a periodic cell of 17.20 by 17.20 Å at 90° (2.96 nm²) that is 25 Å high.", "dft": "Plane-wave PAW DFT in our DFT code, with a cutoff of 510 eV (around which the plane waves fade out), the single k-point (0.25, 0.25), Gaussian smearing of 0.02 eV and a dipole correction. Each gas is one molecule in a box, at the same cutoff. Structures were converged on r²SCAN+rVV10's own forces, to 0.03 eV/Å unless a doubt says otherwise, by our optimiser, in which a learned potential only chooses the next point. Each energy is then a single point with a search for lower electronic states, magnetic ones included. The values in HSE06-D3(BJ), rev-vdW-DF2 and RPBE are such single points on r²SCAN+rVV10's structures, and not those methods' own minima or saddles. RPBE has no dispersion term, so can put a state that dispersion binds, as it does a large adsorbed molecule, far too high.", "search": "Where a state's sites or forms were searched, that was done with the potential PET-MAD (PET-MAD-S 1.6, learned from r²SCAN without spin), with D3(BJ) added. DFT relaxed the lowest few, and its lowest is given, passing over any that were seen to have split or swapped atoms. A lower form may exist.", "warnings": "The optimiser's points go through the program's interface for dynamics, which can warn of a trajectory's energy whenever the search jumps to an unrelated structure. A real change of electronic state at a given structure shows against its single point, and is then listed as a doubt."}, "known_errors": ["Too few measurements were found to check this sort of step. Against the measured barrier to methyl's desorption from GaAs(001), whose face and coverage needn't be ours, r²SCAN+rVV10 was 0.37 eV too low (19% of its size). On the same structures the error was 0.26 eV (13%) in HSE06-D3(BJ), 0.36 eV (18%) in rev-vdW-DF2, 0.74 eV (38%) in RPBE.", "On our structures, mostly of non-metals, VASP's single points repeated 133 of r²SCAN+rVV10's barriers to 0.008 eV on average (1% of their mean size), and 159 reaction energies to 0.012 eV (1%). A finer k-mesh moved such values by under 0.01 eV on average (under 1%), and by 0.17 eV at most.", "Energies are electronic ones, extrapolated to no smearing, with no zero-point, thermal or entropy terms and no spin–orbit coupling. They hold for this slab and coverage, and the slab's size wasn't varied for this case."], "values": [{"quantity": "desorption energy", "definition": "The energy that it takes to break the In–C bond and carry the radical to the gas, with the surface relaxed before and after. No path between the two was calculated.", "eV": {"r²SCAN+rVV10": 1.09, "HSE06-D3(BJ)": 1.23, "rev-vdW-DF2": 1.12, "RPBE": 0.66}, "agreement": "The slab's 3 methods with dispersion agree on the sign, and span 0.14 eV, or 13% of r²SCAN+rVV10's value. RPBE, without dispersion, has the same sign as r²SCAN+rVV10."}], "states": {"about": "All of these are r²SCAN+rVV10's, unless a key names another method. An atom's number is its place in the cell, and a bonded neighbour is any atom within about 1.3 times the sum of the covalent radii, which at a saddle can be a mere contact. Bader's charges are left out where their basins were doubtful, and on a slab with covalent bonds between like atoms, where their signs can mislead. Löwdin's are on another scale, and are too positive by the electrons that their orbitals miss, as their mean shows. Atoms' moments are Hirshfeld's. A slab's gap and edges are those of the whole thin slab at its k-points, surface states and underside included, so they aren't the material's own. Those points omit Γ, so they can overstate even the slab's gap, and serve only to compare states. Where a molecule has no bound empty level, its LUMO is a state of its box. The dipole is the whole cell's, and is positive where its positive end is on top.", "each": [{"state": "the surface before", "formula": "In₄₄As₅₆C₂H₂₉", "forms_relaxed_by_dft": 2, "bonded_neighbours_Å": {"In14": "C125 2.18, As31 2.66, As4 2.70, As27 2.71", "C125": "H131 1.09, H130 1.09, C126 1.52, In14 2.18"}, "loewdin_charges_e": {"In14": 0.44, "C125": -0.52, "mean of all atoms": 0.03}, "moments_muB": {"cell": 1.0, "As4": 0.59}, "gap_eV": {"r²SCAN+rVV10": 0.52, "HSE06-D3(BJ)": 0.9}, "band_edges_from_the_vacuum_eV": {"r²SCAN+rVV10": {"highest_filled": -5.16, "lowest_empty": -4.64}, "HSE06-D3(BJ)": {"highest_filled": -5.35, "lowest_empty": -4.45}}, "dipole_e_Å": -0.47, "positions_Å": "As4 8.69 7.45 15.76; In14 11.00 6.62 14.64; As27 10.86 4.31 13.22; As31 10.96 8.56 12.82; C125 12.82 6.47 15.83; C126 12.95 5.13 16.55; H130 13.65 6.63 15.13; H131 12.82 7.31 16.53"}, {"state": "the surface after", "formula": "In₄₄As₅₆H₂₄", "forms_relaxed_by_dft": 2, "bonded_neighbours_Å": {"In14": "As4 2.59, As31 2.61, As27 2.65"}, "loewdin_charges_e": {"In14": 0.36, "mean of all atoms": 0.03}, "gap_eV": {"r²SCAN+rVV10": 1.1, "HSE06-D3(BJ)": 1.47}, "band_edges_from_the_vacuum_eV": {"r²SCAN+rVV10": {"highest_filled": -5.26, "lowest_empty": -4.15}, "HSE06-D3(BJ)": {"highest_filled": -5.45, "lowest_empty": -3.98}}, "dipole_e_Å": -0.65, "positions_Å": "As4 8.64 7.35 16.25; In14 10.19 6.61 14.31; As27 10.88 4.29 13.22; As31 10.94 8.60 12.80"}, {"state": "C₂H₅ in the gas", "formula": "C₂H₅", "bonded_neighbours_Å": {"C1": "H6 1.08, H7 1.08, C2 1.48"}, "loewdin_charges_e": {"C1": -0.3, "mean of all atoms": 0.04}, "moments_muB": {"molecule": 1.0, "C1": 0.74}, "homo_lumo_gap_eV": {"r²SCAN+rVV10": 3.42, "HSE06-D3(BJ)": 4.01}}]}, "run_times": ["relaxations with the learned potential PET-MAD and D3(BJ), 2 runs (124 to 131 atoms): 26 to 64 s each on 8 vCPUs (AMD EPYC).", "a run of our DFT code that needed more memory, 2 runs (131 atoms): 1,391 to 4,549 s each on 16 vCPUs (Intel Xeon).", "r²SCAN+rVV10 relaxation in our DFT code, with the learned potential PET-MAD choosing the steps, 2 runs (131 atoms): 467 to 2,098 s each on 32 vCPUs (AMD EPYC, Intel Xeon).", "r²SCAN+rVV10 single point in our DFT code, with a search for lower electronic states, 4 runs (124 to 131 atoms): 246 to 925 s each on 16 vCPUs (AMD EPYC, Intel Xeon, Intel Xeon 6975P-C).", "rev-vdW-DF2 single point in our DFT code, with a search for lower electronic states, 2 runs (124 to 131 atoms): 229 to 538 s each on 16 vCPUs (AMD EPYC, Intel Xeon).", "RPBE single point in our DFT code, with a search for lower electronic states, 2 runs (124 to 131 atoms): 192 to 344 s each on 16 vCPUs (AMD EPYC, Intel Xeon 6975P-C).", "HSE06-D3(BJ) single point in our DFT code, with a search for lower electronic states (131 atoms): 46 s on one H100.", "r²SCAN+rVV10 relaxation in our DFT code, with the learned potential PET-MAD choosing the steps, 2 runs (124 atoms): 174 to 258 s each on 16 vCPUs (AMD EPYC).", "HSE06-D3(BJ) single point in our DFT code, with a search for lower electronic states (124 atoms): 43 s on one H200.", "r²SCAN+rVV10 relaxation of a molecule in our DFT code, with the learned potential PET-MAD choosing the steps (7 atoms): 41 s on 8 vCPUs (AMD EPYC).", "r²SCAN+rVV10 single point of a molecule in our DFT code, with a search for lower electronic states (7 atoms): 25 s on 8 vCPUs (AMD EPYC).", "rev-vdW-DF2 single point of a molecule in our DFT code, with a search for lower electronic states (7 atoms): 16 s on 8 vCPUs (AMD EPYC).", "RPBE single point of a molecule in our DFT code, with a search for lower electronic states (7 atoms): 10 s on 8 vCPUs (AMD EPYC).", "HSE06-D3(BJ) single point of a molecule in our DFT code, with a search for lower electronic states (7 atoms): 13 s on 8 vCPUs (AMD EPYC).", "ωB97M-V single point of a molecule in our DFT code, with a search for lower electronic states (7 atoms): 29 s on 8 vCPUs (AMD EPYC)."]}